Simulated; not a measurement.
{"formula": "GaAlAs2", "space_group": "P-4m2", "property": "thermal expansion", "method": {"name": "the quasi-harmonic approximation to first order (Grüneisen's relation), by finite displacements in r²SCAN", "program": "The DFT code for the forces and stresses, with our own scripts for the phonons and their sums", "known_error": "In our test of r²SCAN on 31 insulators without moments, mostly simple and all bonded in three dimensions, the mean coefficient near 300 K was typically 9% from the measured one, and nine in ten were within 20%, while the seven whose axes were compared, all uniaxial, were typically 1 × 10⁻⁶/K off along an axis and 4 at worst, which a crystal that expands more may exceed."}, "notes": ["The phonons are frozen waves at 12 special wavevectors, in supercells of up to 32 atoms, with the crystal pulled and pushed by up to 0.8%.", "The modes and the stiffness are kept as at 0 K, so above 300 K a real crystal's coefficient usually rises further than these do.", "The full quasi-harmonic approximation, which lets the crystal soften as it swells and here, as a simplification, takes each frequency as a straight line in the strain, tends to overshoot in insulators.", "The listed modes are at the volume of 0 K, and their Grüneisen parameters are for pressure from all sides. A single mode's is less sure than a group's, above all at a low frequency.", "Left out are defects, melting and other changes of phase, and any anharmonicity beyond the modes' shift with strain.", "A mean coefficient is over the directions, and at one temperature unless a range is named. The bulk moduli are Reuss's bound. Those at 0 and 300 K are the static lattice's at those temperatures' volumes, so they have only the softening that comes from swelling. The modes are grouped by frequency, and their Grüneisen parameters are weighted by heat capacity. Those, the thermal pressures and any compliances are at the volume of 0 K with zero-point motion, and the mean coefficient is the thermal pressure over three times the modulus there.", "Wavevectors q are in the reciprocal axes of the conventional cell.", "The remaining notes are on the crystal's structure and ground state.", "The gap in r²SCAN is typically 20 to 30% too narrow, by our tests."], "structure": {"cell": {"a": 4.013, "c": 5.668}, "sites": [["Ga", "1a", 0, 0, 0], ["Al", "1c", 0.5, 0.5, 0.5], ["As", "2g", 0, 0.5, 0.2507]], "relaxed_in": "r²SCAN", "starting_structure": "an ordered model of a disordered alloy, made by putting other elements into a structure from the Materials Project or the Crystallography Open Database and relaxing it with the learned potential PET-OMat"}, "values": {"mean_linear_expansion_at_300_K_1e-6_per_K": 5.4, "expansion_by_axis_at_300_K_1e-6_per_K": {"a": 5.5, "b": 5.5, "c": 5.3}, "thermal_pressure_by_axis_at_300_K_MPa_per_K": {"a": 1.2, "b": 1.2, "c": 1.2}, "compliances_at_0_K_per_TPa": {"S11 + S12": 8.25, "S13": -3.7, "S33": 12.0}, "mean_linear_expansion_by_temperature_1e-6_per_K": {"100 K": 1.8, "200 K": 4.5, "300 K": 5.4, "400 K": 5.8, "500 K": 6.0, "700 K": 6.2, "1000 K": 6.3, "1300 K": 6.3}, "mean_linear_expansion_from_300_to_1000_K_1e-6_per_K": 6.1, "fully_quasi_harmonic_expansion_at_300_K_1e-6_per_K": 5.6, "mean_gruneisen_parameter_at_300_K": 0.73, "mean_frequency_by_third_of_the_modes_cm-1": {"lowest": 92, "middle": 209, "highest": 328}, "gruneisen_parameter_by_third_of_the_modes": {"lowest": -0.2, "middle": 1.2, "highest": 1.4}, "part_of_mean_expansion_by_third_of_the_modes_1e-6_per_K": {"lowest": -0.6, "middle": 3.0, "highest": 3.0}, "thermal_pressure_at_300_K_MPa_per_K": 1.2, "zero_point_swelling_percent_of_volume": 0.4, "volume_at_300_K_Å3_per_atom": 22.97, "density_at_300_K_g_per_cm3": 4.46, "static_bulk_modulus_GPa": 74, "bulk_modulus_at_0_K_GPa": 73, "bulk_modulus_at_300_K_GPa": 72, "heat_capacity_at_constant_pressure_at_300_K_J_per_K_mol_atoms": 22.7, "specific_heat_at_300_K_J_per_g_K": 0.368, "calculated_wavevectors": [{"at": "q = (1/8, 0, 1/8)", "percent_of_zone": 6.2, "modes_as_cm-1_and_gruneisen_parameter": [[35, 0.0], [35, 0.0], [72, 1.1], [95, -1.0], [110, -0.5], [206, 1.2], [245, 1.33], [246, 1.56], [261, 1.31], [350, 1.35], [358, 1.24], [379, 1.09]]}, {"at": "q = (1/8, 0, 3/8)", "percent_of_zone": 6.2, "modes_as_cm-1_and_gruneisen_parameter": [[64, -0.1], [70, 0.2], [90, -0.6], [98, 0.0], [123, 0.9], [171, 1.16], [245, 1.52], [245, 1.52], [269, 1.07], [346, 1.4], [347, 1.39], [384, 1.04]]}, {"at": "q = (3/8, 0, 1/8)", "percent_of_zone": 6.2, "modes_as_cm-1_and_gruneisen_parameter": [[67, -0.5], [87, 0.1], [93, -0.7], [123, 0.2], [158, 0.9], [192, 1.01], [231, 1.44], [245, 1.53], [262, 1.33], [344, 1.32], [348, 1.39], [362, 1.27]]}, {"at": "q = (3/8, 0, 3/8)", "percent_of_zone": 6.2, "modes_as_cm-1_and_gruneisen_parameter": [[65, -0.9], [67, -0.9], [83, -0.8], [94, -0.1], [188, 1.0], [202, 0.74], [240, 1.5], [247, 1.5], [253, 1.31], [351, 1.37], [353, 1.33], [364, 1.2]]}, {"at": "q = (1/4, 1/8, 1/8)", "percent_of_zone": 12.5, "modes_as_cm-1_and_gruneisen_parameter": [[66, -0.1], [70, 0.2], [104, -0.1], [117, 0.4], [136, 0.3], [195, 1.19], [232, 1.32], [245, 1.57], [261, 1.39], [344, 1.32], [348, 1.36], [369, 1.21]]}, {"at": "q = (1/4, 1/8, 3/8)", "percent_of_zone": 12.5, "modes_as_cm-1_and_gruneisen_parameter": [[69, -0.4], [82, 0.0], [95, -0.1], [113, 0.1], [156, 1.0], [179, 0.97], [240, 1.47], [245, 1.5], [260, 1.26], [346, 1.39], [349, 1.39], [367, 1.16]]}, {"at": "q = (1/2, 1/8, 1/8)", "percent_of_zone": 6.2, "modes_as_cm-1_and_gruneisen_parameter": [[83, -0.3], [99, -0.3], [102, 0.1], [120, 0.1], [177, 1.08], [180, 0.93], [234, 1.45], [244, 1.58], [258, 1.3], [344, 1.46], [345, 1.36], [355, 1.28]]}, {"at": "q = (1/2, 1/8, 3/8)", "percent_of_zone": 6.2, "modes_as_cm-1_and_gruneisen_parameter": [[73, -0.9], [84, -0.7], [86, -0.1], [104, -0.2], [197, 0.93], [202, 0.68], [236, 1.53], [243, 1.51], [253, 1.43], [345, 1.43], [355, 1.32], [356, 1.29]]}, {"at": "q = (3/8, 1/4, 1/8)", "percent_of_zone": 12.5, "modes_as_cm-1_and_gruneisen_parameter": [[84, -0.6], [96, -0.2], [105, -0.3], [130, -0.1], [171, 1.1], [196, 1.16], [230, 1.38], [242, 1.64], [257, 1.38], [336, 1.48], [345, 1.4], [363, 1.24]]}, {"at": "q = (3/8, 1/4, 3/8)", "percent_of_zone": 12.5, "modes_as_cm-1_and_gruneisen_parameter": [[84, -0.6], [93, -0.4], [107, 0.1], [133, 0.0], [178, 1.01], [193, 0.97], [231, 1.49], [238, 1.5], [258, 1.44], [336, 1.48], [346, 1.38], [358, 1.31]]}, {"at": "q = (1/2, 3/8, 1/8)", "percent_of_zone": 6.2, "modes_as_cm-1_and_gruneisen_parameter": [[84, -1.0], [97, -0.8], [102, -0.5], [120, -0.6], [199, 1.28], [211, 1.1], [237, 1.44], [240, 1.56], [248, 1.5], [333, 1.63], [356, 1.28], [358, 1.27]]}, {"at": "q = (1/2, 3/8, 3/8)", "percent_of_zone": 6.2, "modes_as_cm-1_and_gruneisen_parameter": [[94, -0.3], [111, -0.4], [119, -0.1], [138, -0.2], [191, 1.26], [200, 1.1], [229, 1.44], [229, 1.44], [255, 1.54], [333, 1.58], [345, 1.38], [348, 1.4]]}]}, "ground_state": {"method": "r²SCAN", "program": "dft", "energy_above_hull_meV_per_atom": 4, "magnetic_order": "none"}, "notes_on_the_results": {"notes": ["As a check, a set that samples the zone more coarsely (8 special wavevectors, in supercells of up to 24 atoms) gives a mean coefficient of 5.4 × 10⁻⁶/K and a mean Grüneisen parameter of 0.72. Along an axis the two sets' coefficients differ by up to 0.0 × 10⁻⁶/K. Both sets were chosen by the learned potentials PET-OMAD and PET-MAD, which give 5.0 and 4.8 × 10⁻⁶/K for the mean coefficient, on structures that the potentials relaxed and DFT didn't.", "In the coarser set of wavevectors, the Grüneisen parameters of the groups of modes differ by up to 0.03, and their mean frequencies by up to 1%.", "Modes with a negative Grüneisen parameter cancel 13% of what the rest adds to the mean coefficient. In the coarser set that share is 13%.", "In DFT the crystal has no imaginary mode at the wavevectors that were calculated for these numbers, near the volume that zero-point motion gives it. It is stable throughout the zone in the learned potentials PET-OMAD, PET-MAD and PET-OMat, on structures that the potentials relaxed and DFT didn't.", "A separate calculation of its harmonic spectrum, by frozen waves, found no imaginary mode at its own wavevectors."]}, "run_times": {"this_property": ["The learned potential PET-OMAD, relaxation, and quasi-harmonic phonons in supercells (4-atom unit cell): 30 s on 4 vCPUs (Intel Xeon).", "The learned potential PET-MAD, relaxation, and quasi-harmonic phonons in supercells (4-atom unit cell): 42 s on 4 vCPUs (Intel Xeon).", "The learned potential PET-OMat, relaxation, and quasi-harmonic phonons in supercells (4-atom unit cell): 29 s on 4 vCPUs (Intel Xeon).", "r²SCAN single point, 28 runs: from 4 s (4 atoms, 256 k-points) to 21 s (8 atoms, 128 k-points) on 4 vCPUs (AMD EPYC), summing to 5.0 min.", "r²SCAN single point, 588 runs: from 15 s to 52 s (both of those: 24 atoms, 48 k-points) on 16 vCPUs (AMD EPYC), summing to 4.4 h.", "Together these used 71 vCPU-hours."]}}